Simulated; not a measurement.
{"formula": "BaSr2ZrO5", "space_group": "Immm", "property": "relaxed structure and formation energy", "method": {"name": "r²SCAN", "program": "dft", "known_error": "On oxides and halides in our tests, it missed measured formation enthalpies by 0.07 eV per atom and volumes by 1% on average. Its competing phases and elements may have used any of our builds. Put on one zero, their energies agreed within 0.13 meV per atom in nine of ten, but about one magnetic run in fifty ended in another state."}, "notes": ["A learned potential took the relaxation's first steps, and DFT finished it. No distortion of lower symmetry was looked for, except any that an order of spins or orbitals brings, so the crystal may be unstable against one.", "The hull is built from a list of measured and predicted phases of these elements, in the same method. Most of those were relaxed by a learned potential and then loosely by DFT, which in a few left the potential's cell as it was.", "In our tests the cohesive energies of 22 transition metals missed by 0.4 eV per atom on average, and a compound carries its elements' errors in proportion.", "A label such as O1 counts that element's sites, in the structure's order.", "The formation energy is relative to bcc Ba, fcc Sr (ferromagnetic in r²SCAN, unlike the real metal; the moments lower that metal by about 8 meV per Sr atom), ω-Zr (lower in r²SCAN than its usual form) and O₂ molecules.", "Our list of phases has no other structure of this formula, so none was compared.", "The gap in r²SCAN is typically 20 to 30% too narrow, by our tests."], "values": {"formation_energy_eV_per_atom": -3.262, "energy_above_hull_meV_per_atom": 58, "cohesive_energy_eV_per_atom": 6.1, "band_gap_eV": 3.54, "gap_is_direct": false, "least_direct_gap_eV": 3.58, "density_g_per_cm3": 5.38, "volume_Å3_per_atom": 16.58, "magnetic_order": "none", "dimensions_of_bonding": 3, "is_polar": false, "nearest_neighbours_Å": {"Zr–O": 2.04, "Sr–O": 2.45, "Ba–O": 3.02}, "neighbours": {"Ba": "10 O (8 at 3.02 and 2 at 3.05 Å)", "Sr": "7 O (2 at 2.45, 1 at 2.59 and 4 at 2.71 Å)", "Zr": "6 O (2 at 2.04 and 4 at 2.12 Å) [ZrO₆ octahedron, angles 86 to 94°]", "O1": "2 Zr at 2.04 Å (180° apart), 2 Sr at 2.59 Å and 2 Ba at 3.05 Å", "O2": "1 Zr at 2.12 Å, 3 Sr (1 at 2.45 and 2 at 2.71 Å) and 2 Ba at 3.02 Å"}, "shortest_distances_of_other_pairs_Å": {"Sr–Zr": 3.3, "Ba–Zr": 3.67, "Sr–Sr": 3.76, "Ba–Sr": 3.97}, "lowest_mixture_of_other_formulas": [{"formula": "BaZrO3", "space_group": "Pm-3m", "share_of_atoms": 0.556, "formation_energy_eV_per_atom": -3.596, "structure_is_from": "the Materials Project"}, {"formula": "SrO", "space_group": "Fm-3m", "share_of_atoms": 0.444, "formation_energy_eV_per_atom": -2.976, "structure_is_from": "the Materials Project"}], "energy_above_that_mixture_meV_per_atom": 58}, "structure": {"cell": {"a": 4.08, "b": 6.102, "c": 11.984}, "sites": [["Ba", "2a", 0, 0, 0], ["Sr", "4j", 0.5, 0, 0.2838], ["Zr", "2c", 0.5, 0.5, 0], ["O", "2d", 0.5, 0, 0.5], ["O", "8l", 0, 0.2381, 0.3708]], "relaxed_in": "r²SCAN", "before_relaxation": {"source": "a calculated one from the Alexandria database", "space_group": "Immm", "cell": {"a": 4.132, "b": 6.165, "c": 12.09}, "sites": [["Ba", "2a", 0, 0, 0], ["Sr", "4j", 0.5, 0, 0.2836], ["Zr", "2c", 0.5, 0.5, 0], ["O", "2d", 0.5, 0, 0.5], ["O", "8l", 0, 0.2384, 0.3702]]}}, "notes_on_the_results": {"notes": ["Through its 10 O, Ba shares faces with 2 Ba, 4 Sr and 4 Zr, edges with 4 Sr, and corners with 2 Ba and 8 Sr. Through its 7 O, Sr shares faces with 2 Ba and 2 Zr, edges with 2 Ba and 6 Sr, and corners with 4 Ba, 1 Sr and 2 Zr. Through its 6 O, Zr shares faces with 4 Ba and 4 Sr, and corners with 4 Sr and 2 Zr (Zr–O–Zr 180°).", "No moments survive from a start with parallel spins.", "The band gap is indirect, from a point near k = (0.2, 0, 1) to the zone-boundary point k = (0, 0, 1). The least direct gap lies at the zone-boundary point k = (0, 0, 1). Here k is in the reciprocal axes of the conventional cell."]}, "run_times": {"relaxation_and_ground_state": ["The learned potential PET-MAD, first guess at the structure, which DFT may not use (9 atoms): 15 s on 4 vCPUs (AMD EPYC).", "r²SCAN single point, 2 runs (9 atoms): 12 s (240 k-points) and 14 s (72 k-points, spin-polarised) on 4 vCPUs (AMD EPYC).", "r²SCAN relaxation (9 atoms, 72 k-points, 4 steps): 8 s on 4 vCPUs (AMD EPYC).", "r²SCAN single point with band energies, 2 runs (9 atoms, 72 k-points): 5 s (bands at 10 k-points) and 20 s (bands at 91 k-points) on 4 vCPUs (AMD EPYC).", "Together these used 4.9 vCPU-minutes."]}}